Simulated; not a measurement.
{"formula": "Rb2MnCrS4", "space_group": "Fddd", "property": "band gap and magnetic moments under pressure", "method": {"name": "r²SCAN+rVV10, from cells of slightly less and more volume with the shape and atoms relaxed, at 0 K", "program": "dft", "known_error": "In our tests of r²SCAN on nine mostly stiff crystals without moments, the gap's dE/d ln V was on average 1.0 eV from the measured one and its dE/dP 7 meV per GPa, though a soft crystal's error per GPa can be many times that, and those tests say nothing of a magnet's slopes."}, "notes": ["The remaining notes are on the crystal's structure and ground state.", "Without a U, the gap in r²SCAN+rVV10 of a compound with moments on an open d shell can be several times too narrow.", "r²SCAN+rVV10 can choose the wrong magnetic order, or give one to a crystal that really has none."], "caution": "The crystal's structure or ground state is in some doubt; see the notes after the results.", "structure": {"origin_choice": 2, "cell": {"a": 5.649, "b": 13.296, "c": 23.068}, "sites": [["Rb", "16g", 0.125, 0.125, 0.446], ["Mn", "8a", 0.125, 0.125, 0.125], ["Cr", "8b", 0.125, 0.125, 0.625], ["S", "32h", 0.1002, 0.2795, 0.9287]], "relaxed_in": "r²SCAN+rVV10", "starting_structure": "a calculated one from the Alexandria database"}, "values": {"gap_slope_with_pressure_meV_per_GPa": -67.7, "gap_slope_with_log_volume_eV": 1.35, "least_direct_gap_slope_with_log_volume_eV": 1.28, "log_moment_slope_with_log_volume": 0.22, "hydrostatic_bulk_modulus_GPa": 20.0}, "ground_state": {"method": "r²SCAN+rVV10", "program": "dft", "energy_above_hull_meV_per_atom": 49, "band_gap_eV": 0.74, "magnetic_order": "antiferromagnetic", "kind_of_order_is_decided_in_this_method": false}, "notes_on_the_results": {"notes": ["With 2% less and more volume (steps of 0.02 in ln V), and the shape and atoms relaxed, in the same magnetic order, the pressure changes by +0.42 and −0.38 GPa, which is a bulk modulus of 20.0 GPa. Each 1% of volume changes a by 0.16%, b by 0.45% and c by 0.39%.", "The r²SCAN+rVV10 gap changes by −28 meV when squeezed and by +26 meV when stretched, so dE/d ln V is 1.35 eV and dE/dP is −67.7 meV per GPa.", "The least direct gap changes by −27 meV when squeezed and by +25 meV when stretched, so its dE/d ln V is 1.28 eV and its dE/dP is −64.0 meV per GPa.", "The integral of the spin density's size, which is 0.81 μB per atom, changes by −0.46% when squeezed and by +0.44% when stretched, so d ln m/d ln V is 0.22.", "The remaining notes are on the crystal's structure and ground state.", "The magnetic order is undecided, since the lowest states are too close to rank with confidence."]}, "run_times": {"this_property": ["r²SCAN+rVV10 relaxation in a fixed cell, 9 runs (32 atoms, 60 k-points, spin-polarised): from 26 s (2 steps) to 3.4 min (3 steps) on 16 vCPUs, summing to 9.1 min.", "r²SCAN+rVV10 single point with band energies, 3 runs (32 atoms, 60 k-points, spin-polarised): from 29 s to 60 s (both of those: bands at 26 k-points) on 16 vCPUs, summing to 2.0 min.", "Together these used 2.9 vCPU-hours."]}}